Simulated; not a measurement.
{"material": "amorphous Hf₅₄Ti₂₂Ta₁₃Zr₁₁ oxide", "nominal_atomic_percent": {"Hf": 17.62, "O": 67.37, "Ta": 4.24, "Ti": 7.18, "Zr": 3.59}, "how_its_cells_were_made": "The learned potential PET-MAD-S 1.6 cooled 6 melts of about 101 atoms (starting temperature 4100 to 4400 K) at 90 to 97 K/ps, with its pressure corrected to DFT's, to 45% of their starting temperature, and then to 300 K in a few ps. VASP, in r²SCAN+rVV10 without spin, then relaxed each glass's atoms and volume at 0 K. Springs kept the hot anions from pairing. So fast a quench leaves more disorder than a real glass has, and the composition may really crystallise or unmix.", "cell": "Number 2 of 6. One cell's values scatter about the glass's.", "atoms_in_the_cell": {"Hf": 18, "O": 68, "Ta": 4, "Ti": 8, "Zr": 3}, "structure": {"method": "A learned potential's quench, last relaxed in r²SCAN+rVV10 by our DFT code.", "cubic_cell_side_angstrom": 10.703, "positions_angstrom": {"Hf": [[1.11, 6.68, 10.47], [8.52, 5.67, 8.13], [3.74, 3.55, 4.83], [3.22, 4.52, 8.52], [3.44, 7.11, 5.38], [3.07, 8.92, 2.16], [0.23, 3.28, 9.38], [8.24, 4.53, 3.03], [0.94, 5.03, 6.2], [6.51, 1.63, 5.2], [6.34, 8.65, 6.28], [2.34, 3.93, 1.35], [8.76, 7.09, 5.11], [3.84, 1.25, 9.47], [7.29, 10.13, 9.78], [0.37, 2.25, 4.26], [6.82, 9.22, 2.54], [3.77, 10.47, 5.47]], "O": [[5.85, 1.75, 1.99], [7.49, 5.32, 4.77], [5.14, 6.67, 0.72], [4.7, 3.0, 8.68], [7.54, 2.04, 6.87], [5.77, 10.64, 6.18], [8.57, 0.68, 8.82], [7.52, 6.85, 6.76], [4.72, 5.88, 8.97], [4.93, 9.82, 2.01], [9.65, 6.06, 3.61], [10.02, 3.52, 3.21], [6.19, 4.42, 2.56], [10.38, 1.64, 10.52], [3.01, 7.47, 3.38], [9.87, 6.01, 6.6], [2.27, 2.63, 9.27], [0.27, 9.98, 0.51], [1.27, 2.27, 2.32], [6.79, 8.47, 0.37], [3.56, 3.03, 2.85], [2.79, 8.88, 6.51], [1.32, 7.73, 8.82], [7.32, 6.61, 9.54], [1.98, 10.69, 9.13], [6.84, 4.57, 7.6], [8.36, 9.21, 6.38], [5.18, 6.96, 6.51], [2.34, 5.14, 10.26], [7.67, 2.63, 3.92], [1.39, 6.6, 5.05], [2.33, 7.94, 0.67], [6.37, 8.86, 8.44], [10.26, 3.36, 5.92], [10.22, 8.49, 4.7], [9.05, 8.98, 9.83], [9.1, 3.57, 8.43], [1.0, 4.65, 8.17], [4.26, 3.93, 0.58], [1.04, 9.05, 2.79], [2.84, 5.7, 6.88], [3.04, 10.64, 3.44], [3.96, 8.65, 9.26], [0.31, 3.97, 0.56], [3.6, 0.66, 7.43], [1.75, 5.51, 2.2], [7.15, 8.1, 4.26], [2.81, 3.16, 6.77], [7.9, 5.89, 1.38], [9.83, 0.85, 2.68], [9.76, 6.24, 9.71], [7.64, 0.07, 1.07], [0.21, 1.67, 7.97], [3.37, 1.08, 0.73], [4.56, 1.53, 4.53], [8.74, 8.64, 2.0], [4.44, 5.39, 4.72], [8.43, 2.91, 1.47], [10.44, 7.15, 1.2], [5.58, 3.44, 5.78], [1.69, 3.8, 4.65], [4.68, 8.8, 4.87], [1.79, 1.02, 5.52], [9.77, 0.92, 5.52], [5.85, 0.92, 9.53], [7.11, 0.13, 3.7], [0.23, 9.74, 7.48], [6.89, 3.89, 10.3]], "Ta": [[5.84, 4.88, 0.84], [8.63, 7.31, 0.31], [5.44, 7.44, 9.65], [4.13, 1.21, 2.42]], "Ti": [[10.24, 9.8, 2.06], [9.96, 9.78, 5.97], [10.28, 2.47, 1.48], [9.38, 2.16, 6.95], [7.64, 1.45, 2.32], [2.4, 9.04, 8.33], [2.01, 1.58, 7.22], [6.12, 5.33, 6.01]], "Zr": [[10.42, 10.55, 9.35], [0.77, 6.99, 3.15], [6.71, 2.76, 8.73]]}}, "density": {"method": "The volume that VASP's r²SCAN+rVV10 gave after the learned potential's quench.", "known_error": "It was 4% from the measured density (root mean square) in 45 oxide glasses and dense films.", "g_per_cm3": 7.69}, "thermal_conductivity": {"method": "Calculated by the harmonic theory of Allen and Feldman, in r²SCAN+rVV10 without spin, by our plane-wave PAW DFT code. That relaxed the cell's atoms again at its volume, to 0.003 eV/Å, and found its force constants by perturbation theory, at 500 eV and Γ. They were interpolated to 4×4×4 wavevectors, with the long-ranged forces of the Born charges. A mode's diffusivity sums its couplings to the others by the heat flux, and we gave that sum's delta function a Gaussian's standard deviation of 1.1 meV, which is four spacings of the lower half of the modes. The modes have Bose–Einstein statistics, and the structure is frozen at every temperature. Anharmonicity, the long free paths of sound waves, any electrons' heat and a film's interfaces are left out.", "known_error": "It usually reads low, and it failed its check on films. For about 55 bulk oxide glasses at room temperature, it gave a median 0.8 of the measured value, and 0.65 to 1.1 for eight in ten. About a quarter of those were measured as diffusivities, which we multiplied by our own heat capacities. For 19 oxide and nitride films the median was 0.8 too, but that range was 0.5 to 1.6, and it predicted the changes between one laboratory's films no better than assuming none. In–Zn and In–Ga–Zn oxides read 0.45 to 0.75, and no oxide of Hf or Zr could be checked. Other temperatures are nearly unchecked, and the cold values can be much lower still, as Si₃N₄'s was at 100 K.", "cautions": ["Some of these results are doubtful; see the notes after them."], "at_300_k_w_per_m_k": 0.837, "along_x_y_and_z_at_300_k_w_per_m_k": [0.883, 0.815, 0.813], "by_temperature_w_per_m_k": {"100 K": 0.407, "150 K": 0.563, "200 K": 0.683, "250 K": 0.772, "300 K": 0.837, "400 K": 0.92, "500 K": 0.967, "600 K": 0.996}, "notes_on_the_results": {"cautions": ["In this cell, some interpolated modes away from Γ are imaginary, and are left out."]}}, "dielectric_response": {"method": "Perturbation theory in r²SCAN+rVV10 by our DFT code, on a shifted 2×2×2 mesh, with the ions' part from the harmonic modes at Γ. One soft mode can dominate that part in a cell.", "known_error": "These weren't themselves checked against measurements. In 356 oxide cells both constants were a median 2% above those of a method in VASP, whose static constant erred by about 25% against measured oxides. That one was 1.6 to 1.8 times too high for five of nine films with much La or Zr, and only 0.4 to 0.6 of the four highest measured constants, those of Nb₂O₅, SrTa₂O₆, LaLuO₃ and a bismuth borate.", "electronic_dielectric_constant": 4.65, "static_dielectric_constant": 21.9, "mean_born_charges_e": {"Hf": 5.14, "O": -2.5, "Ta": 5.94, "Ti": 4.63, "Zr": 5.57}}, "run_times": ["r²SCAN+rVV10 relaxation, perturbation theory with a field and Allen–Feldman sums in our DFT code (101 atoms): 734 s on 16 vCPUs (AMD EPYC)."]}